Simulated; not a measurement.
{"formula": "ZrFeCoSn", "space_group": "F-43m", "property": "altermagnetism and spin splitting", "method": {"name": "r²SCAN", "program": "dft", "known_error": "Its classing of a given order agreed with a second analysis for all 137 antiferromagnets in our tests, so it is as sure as the calculated order and structure."}, "notes": ["The values leave out spin–orbit coupling.", "The remaining notes are on the crystal's structure and ground state.", "r²SCAN puts the magnetic metals Cr, Fe and Co too low in energy beside many of their compounds, so one that has been made can seem unstable, most of all where that element is among its competing phases.", "r²SCAN can give a metal moments that are too large, or that the real one lacks, and can choose the wrong order."], "caution": "The crystal's structure or ground state is in some doubt; see the notes after the results.", "values": {"is_altermagnet": false, "largest_spin_moment_within_a_sphere_μB": 1.9}, "structure": {"cell": {"a": 6.298}, "sites": [["Zr", "4a", 0, 0, 0], ["Fe", "4c", 0.25, 0.25, 0.25], ["Co", "4d", 0.75, 0.75, 0.75], ["Sn", "4b", 0.5, 0.5, 0.5]], "relaxed_in": "r²SCAN", "starting_structure": "a calculated one from the Open Quantum Materials Database"}, "ground_state": {"method": "r²SCAN", "program": "dft", "energy_above_hull_meV_per_atom": 169, "magnetic_order": "antiferromagnetic"}, "notes_on_the_results": {"notes": ["In the calculated order, spins are opposed in 1/3 of the Co–Fe pairs at 3.15 Å and in 2/3 of the Co–Co pairs at 4.45 Å. The real crystal's pattern can be another.", "It isn't an altermagnet, since a translation takes one spin's atoms to the other's, which makes the two spins' bands the same at every k-point. None of the orders that were searched is one.", "The remaining notes are on the crystal's structure and ground state.", "In its magnetic order, a distortion strains the crystal by up to 2.0%, which is averaged out in the structure that is given."]}}